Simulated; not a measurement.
{"material": "amorphous SiO₂/largely crystalline HfO₂ with an oxide layer of 75% B and 25% Sm", "family": "dipole layers between amorphous silica and largely crystalline hafnia", "design": {"dopant": "Sm", "codopant": "B", "share": 75}, "added_cations_1e14_per_cm2": {"B": 5.44, "Sm": 1.81}, "method": "Learned potentials made this structure. NEP89 quenched the two films, and PET-MAD relaxed them, and then, with every mass set to 25 u, melted the middle of the stack at 5000 K, held it at 3200 K for 4.5 ps, cooled it to 1400 K in 9 ps and then to 100 K, and relaxed it. r²SCAN in our DFT code at 500 eV (PAW, Γ point, dipole correction) then relaxed it for up to 12 steps, towards 0.12 eV/Å. Atoms tagged 0 stayed where the potentials put them, and those tagged 2 moved as one body. The undoped stacks' and crystalline oxides' values were calculated beforehand in our DFT code, with the same PAW files. A threshold shift is the vacuum step of a blank, which is the same stack with a layer of HfO₂, less this stack's. The learned potential is poor for open 4f shells, so it melted Y in place of Sm, and only the DFT relaxation tells the two apart. There Sm is trivalent, with its 4f electrons held in the core, so their levels are left out of the gap.", "check_against_measurements": "This method missed its check: for six elements, differences between mean shifts were 0.32 V off, where 0.25 was allowed and predicting no change gives 0.44. That supports a large change's direction, and not its size. The other quantities are unchecked. No measured shift was compared for B. No measured shift was compared for Sm.", "limits": "There is no silicon channel, gate metal or fixed charge, and the layer was put at the interface by hand. The potentials have no explicit long-range electrostatics. PET-MAD's energies favour large dipoles more than r²SCAN's do, so it probably exaggerates differences between layers. The slab's free faces can set its gap. The melt's height is fixed by an assumed volume for each oxide, which the added thickness mostly repeats.", "note": "This is one small glass. Its step scatters from glass to glass by 0.6 to 1.2 V, depending on the layer, so only the mean of many is a prediction. A state's shares are as our DFT code divides it among the atoms, and another division would give other shares.", "caution": "Some of these results are doubtful; see the notes after them.", "zero_of_the_shifts": "The blank only adds HfO₂ to HfO₂, which should shift nothing, yet its vacuum step lies 0.26 ± 0.05 V from that of the stack with no layer, for an unknown cause. So the zero of these shifts is unsure by about that much, and those from the blank were mostly more negative than the measured ones. This layer's mean shift is negative from the blank and positive from the stack with no layer, so the calculation doesn't show which way it moves a threshold.", "threshold_shift_of_all_cells_V": {"mean": -0.208, "standard_error": 0.078, "cells": 127, "mean_from_the_stack_with_no_layer": 0.052}, "r2SCAN": {"vacuum_step_hafnia_less_silica_eV": -0.885, "slab_gap_eV": 4.545, "highest_filled_state_shares": {"O": 0.95, "Si": 0.01, "Hf": 0.01, "Sm": 0.02, "B": 0.02}, "lowest_empty_state_shares": {"O": 0.4, "Si": 0.0, "Hf": 0.6, "Sm": 0.0, "B": 0.0}, "threshold_shift_V": -0.659, "largest_force_left_eV_per_angstrom": 0.116, "dopants": {"B": {"effective_coordination_number": 2.72, "oxygen_bond_angstrom": 1.353, "share_of_its_oxygens_on_Si": 0.41, "share_of_its_oxygens_on_Hf": 0.41}, "Sm": {"effective_coordination_number": 6.03, "oxygen_bond_angstrom": 2.361, "share_of_its_oxygens_on_Si": 0.36, "share_of_its_oxygens_on_Hf": 0.45}}, "Si_O_Si_bridges": 42, "oxygens_on_one_Si": 12, "O_O_bonds": 0}, "structure_from_the_learned_potentials": {"cell_angstrom": [10.5, 10.5, 29.0], "elements": "O Si Si Si O O O Si O O O O O O O Si O O Si Si O O Si O O Si O O Si O Si O Si O Si O O O Si O O O O O Si Si O O O Si O O O O Si O O Si O O O O O Si O Si O Si Si Si O O O O O Hf O Hf O O Hf Hf Hf Hf Hf O O O Hf O O O O Hf O Hf O O O O O O O O O O O O O Hf O Hf Hf O Hf Hf O O O O Hf Hf O O O Hf O O Hf O Hf Hf Hf O O O Hf O O O O Hf O O Sm B O O O O Sm B B O B O O O B O O O B O", "tags": "11101010011010101100010010001110100001111110111101101010100001010011101011112111111121212122222122121222122212212221111121112221112222112212212111111111111111111111", "positions_angstrom": [[0.634, 5.409, 14.601], [7.292, 9.828, 10.322], [2.211, 5.394, 14.178], [6.634, 8.382, 7.555], [5.782, 3.015, 13.298], [3.826, 2.789, 8.87], [8.87, 10.195, 10.448], [9.465, 2.589, 8.322], [0.504, 2.255, 7.859], [7.017, 8.706, 11.537], [2.218, 5.096, 12.583], [0.215, 10.23, 7.816], [4.597, 9.306, 10.91], [9.564, 5.928, 6.135], [6.404, 0.625, 10.684], [0.152, 10.073, 6.181], [10.422, 3.963, 11.991], [7.054, 4.671, 11.617], [8.408, 1.641, 5.886], [4.251, 2.934, 7.33], [5.741, 6.997, 7.557], [3.675, 8.947, 15.315], [5.97, 5.375, 7.478], [7.142, 5.053, 6.414], [5.541, 6.674, 10.698], [5.689, 0.572, 6.148], [8.088, 7.968, 7.012], [10.138, 7.206, 8.446], [9.875, 0.992, 10.684], [2.685, 9.853, 17.321], [5.948, 5.084, 10.498], [8.391, 1.663, 7.521], [3.678, 2.961, 10.437], [6.766, 9.087, 8.997], [2.854, 0.858, 6.194], [1.548, 0.157, 5.521], [4.211, 0.313, 5.478], [0.869, 0.768, 10.036], [0.316, 7.019, 9.894], [9.108, 6.201, 16.318], [4.634, 4.198, 10.838], [10.2, 7.94, 14.652], [2.14, 3.319, 10.733], [4.683, 4.481, 7.031], [10.44, 6.575, 15.491], [4.246, 7.662, 14.5], [8.932, 10.331, 14.815], [9.253, 2.261, 9.873], [3.076, 2.492, 6.268], [7.008, 4.044, 13.158], [1.375, 8.219, 10.312], [6.43, 4.784, 8.913], [0.922, 5.555, 10.179], [9.149, 4.119, 7.926], [5.445, 8.058, 11.544], [2.651, 0.53, 7.804], [2.892, 6.839, 14.303], [9.586, 7.378, 6.912], [9.504, 0.503, 5.487], [8.792, 3.213, 5.487], [6.974, 1.133, 5.297], [3.968, 1.52, 11.089], [6.045, 9.573, 6.642], [4.973, 0.326, 11.466], [5.433, 1.809, 7.184], [8.686, 4.574, 6.432], [9.773, 1.403, 12.23], [9.919, 2.831, 13.031], [1.299, 4.519, 11.388], [1.196, 0.878, 8.438], [8.443, 3.315, 13.498], [10.424, 8.464, 6.015], [6.96, 5.438, 18.446], [4.925, 2.544, 20.002], [1.415, 2.639, 20.076], [8.386, 6.83, 18.09], [10.158, 1.306, 21.888], [3.218, 3.793, 19.614], [8.23, 10.435, 19.585], [4.948, 7.927, 20.051], [4.942, 1.601, 17.882], [10.285, 3.865, 19.533], [10.021, 9.56, 19.524], [6.674, 9.238, 19.596], [6.658, 5.085, 23.276], [1.74, 5.03, 19.182], [4.91, 9.037, 23.641], [3.111, 2.402, 18.112], [4.91, 7.669, 22.17], [1.331, 1.095, 15.878], [3.154, 3.835, 21.69], [6.658, 6.553, 21.882], [10.162, 3.834, 21.693], [10.158, 5.084, 23.279], [3.156, 1.306, 21.885], [4.817, 1.703, 14.415], [4.905, 3.788, 23.641], [1.411, 9.034, 23.642], [5.47, 6.936, 15.298], [10.157, 6.554, 21.886], [6.842, 1.181, 15.205], [1.41, 3.787, 23.653], [1.407, 0.976, 23.703], [8.408, 0.98, 23.702], [10.049, 8.189, 18.018], [8.404, 6.232, 23.7], [6.665, 3.832, 21.693], [4.909, 0.978, 23.695], [4.793, 5.11, 19.753], [4.909, 2.419, 22.169], [6.666, 9.082, 21.687], [1.253, 1.428, 18.009], [1.408, 7.668, 22.168], [1.407, 6.23, 23.7], [8.409, 7.671, 22.168], [1.179, 6.774, 18.45], [1.166, 7.076, 16.474], [10.244, 0.13, 17.764], [3.097, 4.406, 15.097], [1.355, 7.989, 20.035], [10.158, 10.331, 23.273], [3.144, 9.181, 19.452], [1.514, 10.479, 19.572], [4.859, 7.848, 13.013], [3.16, 6.554, 21.886], [6.66, 10.334, 23.272], [10.16, 9.083, 21.686], [8.462, 3.094, 20.045], [6.624, 3.77, 19.536], [8.347, 7.885, 19.999], [1.407, 2.421, 22.177], [8.41, 2.423, 22.175], [3.157, 10.33, 23.272], [8.413, 3.788, 23.652], [0.01, 2.913, 17.866], [9.854, 5.738, 18.977], [3.157, 5.083, 23.277], [6.662, 1.305, 21.882], [6.614, 2.51, 18.045], [4.91, 6.231, 23.703], [8.412, 9.037, 23.643], [5.033, 6.505, 18.35], [3.157, 9.082, 21.685], [3.192, 7.461, 18.309], [8.899, 8.668, 13.069], [7.898, 0.544, 15.041], [4.924, 10.345, 19.019], [4.529, 0.417, 16.225], [5.134, 0.257, 13.052], [6.603, 7.972, 17.971], [0.464, 9.471, 16.097], [0.526, 8.532, 11.372], [1.585, 1.82, 14.717], [4.155, 5.064, 17.17], [6.624, 6.552, 14.517], [2.819, 1.791, 14.16], [4.696, 3.002, 16.095], [0.51, 2.534, 14.18], [4.008, 4.193, 16.127], [9.905, 7.534, 11.204], [6.721, 5.213, 14.241], [7.469, 7.46, 14.059], [3.631, 9.887, 16.307], [0.435, 9.395, 12.336]]}, "structure_after_r2SCAN": {"cell_angstrom": [10.5, 10.5, 29.0], "elements": "O Si Si Si O O O Si O O O O O O O Si O O Si Si O O Si O O Si O O Si O Si O Si O Si O O O Si O O O O O Si Si O O O Si O O O O Si O O Si O O O O O Si O Si O Si Si Si O O O O O Hf O Hf O O Hf Hf Hf Hf Hf O O O Hf O O O O Hf O Hf O O O O O O O O O O O O O Hf O Hf Hf O Hf Hf O O O O Hf Hf O O O Hf O O Hf O Hf Hf Hf O O O Hf O O O O Hf O O Sm B O O O O Sm B B O B O O O B O O O B O", "tags": "11101010011010101100010010001110100001111110111101101010100001010011101011112111111121212122222122121222122212212221111121112221112222112212212111111111111111111111", "positions_angstrom": [[0.7, 5.381, 14.549], [7.301, 9.829, 10.311], [2.28, 5.411, 14.14], [6.634, 8.382, 7.555], [5.91, 3.029, 13.246], [3.826, 2.789, 8.87], [8.877, 10.198, 10.484], [9.465, 2.589, 8.322], [0.504, 2.255, 7.859], [7.013, 8.69, 11.499], [2.289, 5.107, 12.546], [0.215, 10.23, 7.816], [4.59, 9.304, 10.9], [9.564, 5.928, 6.135], [6.411, 0.622, 10.664], [0.152, 10.073, 6.181], [10.464, 3.992, 11.929], [7.118, 4.721, 11.593], [8.408, 1.641, 5.886], [4.251, 2.934, 7.33], [5.741, 6.997, 7.557], [3.702, 9.01, 15.241], [5.97, 5.375, 7.478], [7.142, 5.053, 6.414], [5.535, 6.664, 10.672], [5.689, 0.572, 6.148], [8.088, 7.968, 7.012], [10.138, 7.206, 8.446], [9.89, 1.002, 10.694], [2.836, 9.933, 17.271], [5.974, 5.081, 10.496], [8.391, 1.663, 7.521], [3.708, 2.953, 10.439], [6.766, 9.087, 8.997], [2.854, 0.858, 6.194], [1.548, 0.157, 5.521], [4.211, 0.313, 5.478], [0.873, 0.774, 10.034], [0.381, 7.043, 9.865], [9.181, 6.249, 16.235], [4.687, 4.167, 10.851], [10.309, 7.914, 14.536], [2.172, 3.32, 10.718], [4.683, 4.481, 7.031], [10.522, 6.574, 15.415], [4.276, 7.696, 14.468], [9.06, 10.388, 14.846], [9.251, 2.254, 9.871], [3.076, 2.492, 6.268], [7.099, 4.102, 13.136], [1.448, 8.256, 10.219], [6.43, 4.784, 8.913], [1.009, 5.59, 10.153], [9.149, 4.119, 7.926], [5.447, 8.052, 11.508], [2.651, 0.53, 7.804], [2.922, 6.876, 14.255], [9.586, 7.378, 6.912], [9.504, 0.503, 5.487], [8.792, 3.213, 5.487], [6.974, 1.133, 5.297], [3.982, 1.51, 11.091], [6.045, 9.573, 6.642], [4.989, 0.317, 11.456], [5.433, 1.809, 7.184], [8.686, 4.574, 6.432], [9.773, 1.432, 12.235], [9.989, 2.877, 13.0], [1.357, 4.541, 11.358], [1.196, 0.878, 8.438], [8.541, 3.406, 13.503], [10.424, 8.464, 6.015], [7.09, 5.533, 18.349], [5.064, 2.645, 19.897], [1.555, 2.73, 19.968], [8.509, 6.924, 18.003], [10.3, 1.42, 21.786], [3.363, 3.902, 19.502], [8.365, 10.52, 19.476], [5.09, 8.012, 19.949], [5.083, 1.678, 17.817], [10.424, 3.972, 19.441], [10.164, 9.651, 19.432], [6.813, 9.328, 19.498], [6.8, 5.199, 23.174], [1.856, 5.138, 19.181], [5.051, 9.151, 23.539], [3.259, 2.477, 18.028], [5.051, 7.783, 22.068], [1.511, 1.216, 15.821], [3.295, 3.948, 21.588], [6.8, 6.666, 21.78], [10.303, 3.948, 21.591], [10.299, 5.197, 23.177], [3.298, 1.419, 21.783], [4.939, 1.734, 14.364], [5.047, 3.902, 23.539], [1.552, 9.147, 23.54], [5.482, 6.966, 15.295], [10.299, 6.667, 21.784], [6.973, 1.246, 15.186], [1.552, 3.901, 23.551], [1.549, 1.09, 23.601], [8.55, 1.094, 23.6], [10.195, 8.282, 17.915], [8.546, 6.345, 23.598], [6.807, 3.946, 21.591], [5.051, 1.092, 23.593], [4.938, 5.216, 19.686], [5.05, 2.533, 22.067], [6.807, 9.196, 21.585], [1.387, 1.548, 17.947], [1.549, 7.782, 22.066], [1.548, 6.344, 23.598], [8.55, 7.784, 22.066], [1.31, 6.846, 18.38], [1.254, 7.05, 16.397], [10.393, 0.242, 17.697], [3.172, 4.45, 15.075], [1.483, 8.091, 19.937], [10.3, 10.444, 23.171], [3.275, 9.272, 19.363], [1.66, 10.574, 19.501], [4.9, 7.835, 12.985], [3.301, 6.668, 21.784], [6.802, 10.448, 23.17], [10.302, 9.197, 21.584], [8.6, 3.193, 19.943], [6.77, 3.866, 19.432], [8.485, 7.978, 19.898], [1.549, 2.535, 22.075], [8.552, 2.537, 22.073], [3.299, 10.444, 23.17], [8.555, 3.902, 23.55], [0.175, 3.053, 17.764], [9.978, 5.834, 18.879], [3.299, 5.196, 23.175], [6.803, 1.418, 21.78], [6.739, 2.616, 17.938], [5.051, 6.344, 23.601], [8.553, 9.151, 23.541], [5.162, 6.589, 18.267], [3.299, 9.196, 21.583], [3.319, 7.541, 18.217], [8.946, 8.759, 13.014], [8.039, 0.616, 15.067], [5.067, 10.43, 18.948], [4.678, 0.448, 16.151], [5.208, 0.246, 13.035], [6.73, 8.061, 17.872], [0.643, 9.515, 15.994], [0.639, 8.586, 11.306], [1.73, 1.899, 14.636], [4.222, 5.066, 17.171], [6.654, 6.607, 14.51], [2.957, 1.865, 14.059], [4.81, 3.053, 16.015], [0.639, 2.573, 14.083], [4.092, 4.225, 16.096], [10.006, 7.572, 11.176], [6.756, 5.275, 14.198], [7.49, 7.54, 14.098], [3.756, 9.948, 16.241], [0.578, 9.461, 12.258]]}, "notes_on_the_results": {"known_limit": "Where our DFT code holds a lanthanide's 4f shell in the core, it uses pslibrary's PAW files with an added f projector. That projector was set by agreement with VASP, so a repeat in VASP isn't wholly independent. "}, "run_times": ["melt and quench of 2 cells with the learned potential PET-MAD, 64 runs (164 atoms): 2,184 to 7,458 s each on 4 vCPUs (AMD EPYC, Intel Xeon).", "r²SCAN relaxation in our DFT code, 128 runs (164 atoms): 127 to 865 s each on 16 vCPUs (AMD EPYC, Intel Xeon).", "HSE06 single point in our DFT code, 4 runs (164 atoms): 640 to 742 s each on 16 vCPUs (AMD EPYC, Intel Xeon)."]}